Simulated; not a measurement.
{"material": "amorphous Hf₇₂La₂₀Al₈ oxide", "family": "amorphous high-κ oxides", "design": {"base": "Hf", "second": "La", "second_percent": 20, "third": "Al", "third_percent": 8, "fourth": null, "fourth_percent": 0, "nitrogen": 0}, "nominal_atomic_percent": {"Al": 2.8, "Hf": 25.17, "La": 6.99, "O": 65.03}, "method": "One cell of this glass, which learned potentials quenched from the melt and DFT then relaxed. One cell's values scatter about the glass's. Springs kept the hot anions from pairing. So fast a quench leaves more disorder than a real glass has, and the composition may really crystallise or unmix. VASP then calculated the cells in r²SCAN+rVV10 at one k-point, without spin. A cell counts as relaxed if no force is over 0.15 eV/Å. A learned potential proposes how the ions follow a strain or a field, and directions in which it slides are pinned. That can leave one cell's modulus a fifth too high. The moduli are Voigt's averages, an upper bound. Neighbours are counted within 1.32 times the cation's usual distance to its three nearest anions, and their means are over the cations. The mean bond length averages each kind of bond's median. The formation energy is from the elements' crystals and molecules, whose runs had their own cutoff and k-meshes, with no correction. The electrons' responses are plain r²SCAN's. The spectrum is of independent electrons on a finer mesh, with the empty bands raised by HSE06's shift. Tauc's line is fitted where α is 30,000 to 200,000 per cm, and no gap is given where it ends well below the cells' lowest transitions. The index is at 633 nm, from ε∞ in a finite field, with that spectrum's dispersion.", "check_against_measurements": {"summary": "Against measurements on dense films and bulk glasses of oxides and oxynitrides, this method's mean error, and its root-mean-square error in a change, were: density 1% low and 5% (45 cases); Young's modulus 18% low and 21% (29 cases); index 1% high and 3% (34 cases); dielectric constant κ 3% low and 37% (76 cases); Tauc gap 13% low and 23% (31 cases, and 1 with no value). Over amorphous materials of all sorts, they were 1% high and 2% for 50 bond lengths, and 1% high and 13% for 53 coordination numbers. No formation energy or thermal conductivity was compared.", "properties": {"density": {"bar": "met", "least_change_taken_as_resolved": "12%"}, "Young's modulus": {"bar": "missed, with an error in a change of 21% (23% among films), against a bar of 11% and 64% for predicting no change", "least_change_taken_as_resolved": "26%"}, "refractive index": {"bar": "missed, with an error in a change of 4.1% among films, against a bar of 3.5% and 19% for predicting no change", "least_change_taken_as_resolved": "7%"}, "dielectric constant κ": {"bar": "missed, with an error in a change of 37% (45% among films), against a bar of 15% and 90% for predicting no change", "least_change_taken_as_resolved": "57%"}, "Tauc gap": {"bar": "missed, with an error in a change of 23%, against a bar of 9% and 39% for predicting no change", "least_change_taken_as_resolved": "26%"}, "mean bond length": {"bar": "missed, with an error in a change of 2.7% among films, against a bar of 2% and 22% for predicting no change", "least_change_taken_as_resolved": "4%"}, "mean coordination number": {"bar": "missed, with an error in a change of 13% (15% among films), against a bar of 10% and 69% for predicting no change", "least_change_taken_as_resolved": "17%"}}}, "atoms_in_the_cell": {"Al": 2, "Hf": 26, "La": 8, "O": 67}, "density_g_per_cm3": 8.423, "youngs_modulus_gpa": 132.055, "mean_coordination": 6.5, "mean_bond_length_angstrom": 2.196, "formation_energy_ev_per_atom": -3.726, "bulk_modulus_gpa": 119.765, "shear_modulus_gpa": 50.164, "failures": [], "structure_from_the_learned_potential": {"cubic_cell_side_angstrom": 11.122, "positions_angstrom": {"Al": [[3.45, 10.629, 5.92], [4.813, 3.972, 9.651]], "Hf": [[6.394, 0.24, 6.042], [5.044, 1.735, 3.912], [0.457, 9.57, 7.554], [2.61, 0.597, 9.031], [9.003, 8.989, 4.52], [1.579, 9.919, 3.144], [1.5, 8.808, 10.844], [10.861, 5.921, 10.223], [8.889, 0.007, 7.656], [1.555, 6.319, 1.962], [10.061, 3.588, 1.387], [1.759, 3.354, 10.731], [5.378, 6.044, 7.16], [9.753, 8.787, 1.603], [9.834, 0.733, 10.977], [2.558, 6.757, 8.598], [4.866, 4.956, 3.481], [4.018, 2.022, 1.112], [6.753, 10.174, 1.109], [7.404, 3.627, 6.02], [7.861, 5.122, 9.685], [7.903, 6.02, 3.604], [7.783, 8.443, 9.578], [5.027, 9.123, 8.396], [1.844, 2.485, 3.572], [10.606, 4.363, 4.638]], "La": [[10.808, 2.879, 7.641], [3.251, 3.214, 6.786], [9.485, 6.635, 7.083], [9.736, 1.02, 3.888], [4.868, 7.176, 0.451], [6.323, 1.227, 9.495], [5.278, 8.552, 4.092], [2.097, 6.725, 5.255]], "O": [[0.137, 5.519, 6.152], [7.469, 7.725, 4.873], [0.663, 7.532, 9.301], [6.519, 3.645, 9.997], [4.435, 11.035, 8.795], [4.267, 1.115, 5.779], [9.514, 9.43, 8.53], [5.378, 8.952, 1.86], [7.987, 11.088, 10.771], [1.067, 3.031, 5.47], [3.5, 6.096, 2.514], [10.282, 8.621, 5.975], [9.477, 1.335, 9.04], [8.792, 5.278, 5.35], [10.969, 2.859, 3.127], [8.151, 8.605, 0.483], [2.18, 3.029, 1.666], [11.049, 2.454, 10.964], [5.563, 0.73, 0.745], [0.562, 4.835, 0.747], [4.096, 7.622, 7.401], [6.957, 10.372, 8.019], [9.298, 4.719, 2.903], [1.088, 5.153, 3.586], [4.993, 9.83, 6.373], [9.156, 4.838, 0.103], [3.435, 1.093, 2.846], [2.448, 6.974, 0.216], [7.423, 5.19, 7.625], [1.577, 7.979, 7.091], [5.782, 10.925, 4.072], [6.199, 6.279, 2.535], [1.48, 5.007, 9.461], [10.577, 9.824, 3.311], [7.365, 1.683, 7.278], [1.339, 7.877, 3.204], [9.318, 7.475, 3.11], [6.678, 4.508, 4.34], [9.418, 2.831, 5.61], [5.453, 4.047, 6.648], [10.672, 0.149, 6.804], [2.235, 9.727, 1.316], [4.513, 5.612, 9.052], [2.989, 9.598, 4.565], [11.106, 7.482, 0.738], [3.65, 3.385, 4.358], [4.727, 6.302, 5.094], [4.348, 2.508, 8.794], [8.267, 10.669, 5.573], [9.916, 4.719, 8.742], [5.238, 3.122, 2.39], [6.81, 1.975, 4.871], [3.816, 3.807, 11.078], [1.034, 0.654, 3.82], [10.737, 10.178, 0.452], [2.65, 1.342, 10.881], [9.14, 6.933, 9.479], [6.805, 6.597, 10.404], [1.671, 2.355, 8.667], [6.597, 7.723, 7.995], [5.977, 9.196, 10.313], [1.161, 10.317, 9.399], [9.184, 1.732, 1.502], [3.313, 8.52, 9.616], [2.185, 10.8, 7.103], [8.15, 10.031, 2.655], [2.918, 5.455, 7.033]]}}, "structure_relaxed_by_dft": {"cubic_cell_side_angstrom": 11.068, "positions_angstrom": {"Al": [[3.446, 10.562, 5.889], [4.785, 3.945, 9.592]], "Hf": [[6.366, 0.23, 6.008], [5.038, 1.723, 3.876], [0.481, 9.519, 7.564], [2.658, 0.631, 8.976], [8.969, 8.938, 4.519], [1.583, 9.87, 3.121], [1.47, 8.799, 10.786], [10.786, 5.93, 10.172], [8.878, 0.03, 7.587], [1.536, 6.276, 1.923], [9.988, 3.548, 1.352], [1.743, 3.355, 10.669], [5.35, 6.011, 7.131], [9.713, 8.715, 1.629], [9.818, 0.691, 10.883], [2.532, 6.735, 8.578], [4.832, 4.927, 3.432], [3.995, 2.008, 1.091], [6.717, 10.116, 1.134], [7.363, 3.589, 5.996], [7.804, 5.124, 9.644], [7.857, 5.974, 3.595], [7.774, 8.498, 9.56], [5.018, 9.072, 8.368], [1.828, 2.483, 3.542], [10.54, 4.335, 4.606]], "La": [[10.767, 2.919, 7.619], [3.222, 3.199, 6.73], [9.381, 6.624, 7.051], [9.648, 1.008, 3.847], [4.827, 7.138, 0.436], [6.348, 1.219, 9.464], [5.25, 8.465, 4.074], [2.066, 6.687, 5.223]], "O": [[0.108, 5.499, 6.117], [7.446, 7.656, 4.896], [0.616, 7.564, 9.231], [6.485, 3.616, 9.94], [4.479, 10.994, 8.747], [4.261, 1.101, 5.739], [9.513, 9.452, 8.548], [5.348, 8.901, 1.866], [7.984, 10.925, 10.685], [1.063, 3.032, 5.435], [3.48, 6.108, 2.482], [10.229, 8.603, 6.003], [9.378, 1.377, 8.997], [8.727, 5.209, 5.328], [10.9, 2.838, 3.082], [8.108, 8.534, 0.526], [2.179, 3.045, 1.654], [11.003, 2.418, 10.896], [5.571, 0.74, 0.753], [0.537, 4.794, 0.731], [4.088, 7.581, 7.372], [6.964, 10.312, 7.978], [9.232, 4.674, 2.877], [1.082, 5.107, 3.544], [4.982, 9.766, 6.34], [9.098, 4.835, 0.105], [3.417, 1.087, 2.824], [2.394, 6.889, 0.123], [7.355, 5.175, 7.584], [1.601, 7.947, 7.056], [5.76, 10.855, 4.03], [6.162, 6.262, 2.526], [1.417, 4.994, 9.382], [10.537, 9.757, 3.335], [7.314, 1.688, 7.225], [1.303, 7.832, 3.166], [9.296, 7.4, 3.129], [6.612, 4.47, 4.324], [9.38, 2.791, 5.587], [5.418, 4.0, 6.637], [10.675, 0.173, 6.79], [2.274, 9.652, 1.307], [4.486, 5.585, 9.019], [2.967, 9.525, 4.549], [11.045, 7.42, 0.737], [3.634, 3.375, 4.326], [4.674, 6.256, 5.063], [4.292, 2.461, 8.778], [8.249, 10.626, 5.537], [9.815, 4.729, 8.697], [5.22, 3.122, 2.357], [6.819, 1.945, 4.81], [3.789, 3.803, 11.018], [1.015, 0.652, 3.776], [10.723, 10.099, 0.491], [2.621, 1.329, 10.838], [9.073, 6.94, 9.437], [6.749, 6.576, 10.38], [1.671, 2.365, 8.613], [6.599, 7.698, 7.985], [5.941, 9.174, 10.288], [1.159, 10.329, 9.388], [9.113, 1.685, 1.436], [3.283, 8.514, 9.566], [2.217, 10.736, 7.098], [8.131, 9.965, 2.677], [2.901, 5.421, 7.014]]}}, "run_times": ["melt and quench on the learned potential PET-MAD-S 1.6 (with VASP's single points, to correct its pressure), 6 runs (100 to 103 atoms): 3,678 to 6,504 s each on 4 vCPUs (AMD EPYC, Intel Xeon).", "r²SCAN+rVV10 relaxation in VASP, 6 runs (100 to 103 atoms): 396 to 1,614 s each on 16 vCPUs (AMD EPYC, Intel Xeon).", "r²SCAN response to a field in VASP, 4 runs (100 to 103 atoms): 1,484 to 3,148 s each on 16 vCPUs (AMD EPYC, Intel Xeon).", "r²SCAN+rVV10 force constants in VASP, 4 runs (100 to 103 atoms): 1,152 to 2,073 s each on 16 vCPUs (AMD EPYC).", "r²SCAN+rVV10 elastic constants in VASP, 6 runs (100 to 103 atoms): 1,629 to 3,327 s each on 16 vCPUs (AMD EPYC, Intel Xeon).", "HSE06 levels in VASP, 4 runs (100 to 103 atoms): 269 to 629 s each on 16 vCPUs (AMD EPYC, Intel Xeon).", "r²SCAN optical spectrum in VASP, 4 runs (100 to 103 atoms): 778 to 1,107 s each on 16 vCPUs (AMD EPYC, Intel Xeon)."]}